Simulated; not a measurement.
{"formula": "SnB4S7", "space_group": "Pmn2_1", "property": "effective masses", "method": {"name": "r²SCAN without spin–orbit coupling or phonons, as the bare bands' conductivity masses, averaged over each edge's carriers at 300 K", "program": "The DFT code and BoltzTraP2 26.3.1", "known_error": "In our tests against HSE06 with spin–orbit coupling, r²SCAN's mean masses were 8% off for the electrons of 12 semiconductors and 13% off for the holes of nine, which were mostly too light."}, "notes": ["A carrier's mass is the harmonic mean over directions.", "The distance to the next band is the least at one k-point, among the states within 0.1 eV of the edge.", "Spin–orbit coupling on its heavy atoms can change the masses markedly.", "Coordinates of k are in the reciprocal axes of the conventional cell.", "The remaining notes are on the crystal's structure and ground state.", "The gap in r²SCAN is typically 20 to 30% too narrow, by our tests."], "structure": {"cell": {"a": 13.356, "b": 5.501, "c": 5.325}, "sites": [["Sn", "2a", 0, 0.1235, 0], ["B", "4b", 0.1255, 0.6625, 0.2737], ["B", "4b", 0.2485, 0.1706, 0.2945], ["S", "2a", 0, 0.811, 0.389], ["S", "4b", 0.1277, 0.3321, 0.3819], ["S", "4b", 0.1281, 0.7093, 0.9174], ["S", "4b", 0.2388, 0.8371, 0.4178]], "relaxed_in": "r²SCAN", "starting_structure": "a calculated one from the Alexandria database"}, "values": {"electron_mass_mₑ": 0.68, "electron_masses_by_direction_mₑ": {"along a": 0.38, "along c": 0.76, "along b": 2.0}, "electron_density_of_states_mass_mₑ": 1.2, "effective_density_of_conduction_states_at_300_K_per_cm3": 3.4e+19, "conduction_bottom_at": "zone-boundary point k = (0.5, 0.5, 0.5)", "distance_to_the_next_conduction_band_eV": 0.0, "hole_mass_mₑ": 0.75, "hole_masses_by_direction_mₑ": {"along b": 0.52, "along c": 0.94, "along a": 0.98}, "hole_density_of_states_mass_mₑ": 0.76, "effective_density_of_valence_states_at_300_K_per_cm3": 1.7e+19, "valence_top_at": "zone-boundary point k = (0, 0.5, 0)", "distance_to_the_next_valence_band_eV": 0.35}, "ground_state": {"method": "r²SCAN", "program": "dft", "energy_above_hull_meV_per_atom": 10, "magnetic_order": "none"}, "notes_on_the_results": {"notes": ["Two bands meet at the conduction bottom."]}, "run_times": {"this_property": ["r²SCAN single point with band energies, 6 runs (24 atoms, 24 k-points): from 22 s (bands at 38 k-points) to 1.7 min (bands at 320 k-points) on 16 vCPUs, summing to 6.8 min.", "BoltzTraP2, band interpolation and Boltzmann transport (24 atoms, 4 bands, 652 irreducible k-points): 25 s on 4 vCPUs (AMD EPYC).", "Together these used 1.8 vCPU-hours."]}}